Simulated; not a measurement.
{"formula": "CaCoF4", "space_group": "I4_1/a", "property": "magnetic ordering temperature, exchange couplings and magnons", "method": {"name": "r²SCAN+U (U = 2.3 eV on Co) fit to collinear orders' energies, with a classical Monte Carlo", "program": "The DFT code and UppASD 6.0.2", "known_error": "On oxides and fluorides with a U it was mostly too low, and came within a quarter of the measured ordering temperature for 7 of 9 in our first test but only 1 of 11 in a second, where it gave 0.1 to 2 times the measured one, and it was far too high for a ferromagnetic iodide."}, "notes": ["The couplings are from the energies of collinear orders, with the relaxed crystal held. 12 runs were made, in cells of up to 24 atoms. The k-meshes have 36 to 75 points.", "The magnons are from linear spin-wave theory without anisotropy.", "The Curie–Weiss temperature is much rougher than an ordering temperature, and can have the wrong sign where couplings compete.", "A coupling's neighbours are the number of such pairs that an atom of its first site has, on average.", "With the same couplings, quantum spins S would have mean-field and Curie–Weiss temperatures (S + 1)/S times as large as these classical ones.", "With a U the couplings and magnons may still be too strong. Classical spins order too low, which can hide that in the temperature.", "The remaining notes are on the crystal's structure and ground state.", "In our tests on five chlorides and bromides, the gap in r²SCAN with a U was up to 1.5 eV too narrow. We have tested no fluoride, whose gap may be several eV too narrow.", "r²SCAN+U can choose the wrong magnetic order, or give one to a crystal that really has none."], "values": {"neel_temperature_K": 5.0, "mean_field_temperature_K": 7.4, "curie_weiss_temperature_K": -8.0, "model_keeps_the_order": true, "magnon_bandwidth_meV": 1.3, "fastest_magnon_speed_km_per_s": 0.55, "slowest_magnon_speed_km_per_s": 0.42, "mean_spins_with_what_they_induce_μB": {"Co": 3.0}, "chief_couplings": [{"pair": "Co–Co", "distance_Å": 3.78, "neighbours": 4, "spins": "opposed", "J_meV": -0.45}, {"pair": "Co–Co", "distance_Å": 5.26, "neighbours": 4, "spins": "parallel", "J_meV": -0.02}, {"pair": "Co–Co", "distance_Å": 6.48, "neighbours": 4, "spins": "opposed", "J_meV": -0.05}, {"pair": "Co–Co", "distance_Å": 6.58, "neighbours": 8, "spins": "parallel", "J_meV": 0.0}, {"pair": "Co–Co", "distance_Å": 7.44, "neighbours": 4, "spins": "parallel", "J_meV": 0.0}]}, "structure": {"origin_choice": 2, "cell": {"a": 5.26, "c": 10.854}, "sites": [["Ca", "4a", 0, 0.25, 0.125], ["Co", "4b", 0, 0.25, 0.625], ["F", "16f", 0.1942, 0.001, 0.2787]], "relaxed_in": "r²SCAN+U (U = 2.3 eV on Co)", "starting_structure": "a calculated one from the Alexandria database"}, "ground_state": {"method": "r²SCAN+U", "program": "dft", "energy_above_hull_meV_per_atom": 25, "magnetic_order": "antiferromagnetic"}, "notes_on_the_results": {"notes": ["They are fitted to E = −Σ J e·e over pairs of unit vectors, so a positive J favours parallel spins. There are 5 couplings, out to 7.4 Å, which take in those of longer bonds. The fit has no separate term for one bond within that reach. The fit misses the energies by 0.00 meV per spin, where those energies span 2.0 meV per spin.", "All of one atom's couplings add up to: Co +1.92 meV. In such a sum each counts as positive where it favours this order. In the model, parallel spins lie 2.0 meV per spin above this order, with the structure held.", "In the model this order is stable against every small turn, so no spiral, canting or other order lies lower."]}, "run_times": {"this_property": ["r²SCAN+U single point, 4 runs (spin-polarised): from 16 s (12 atoms, 75 k-points) to 34 s (24 atoms, 36 k-points) on 4 vCPUs (AMD EPYC), summing to 95 s.", "r²SCAN+U single point, 8 runs (24 atoms, spin-polarised): from 9 s (36 k-points) to 23 s (40 k-points) on 16 vCPUs (AMD EPYC), summing to 1.9 min.", "UppASD, classical Heisenberg Monte Carlo temperature scan with the model's ground state and spin waves (2 spins and 24 couplings per cell, supercells of some thousands of spins): 19 s on 16 vCPUs (Intel Xeon).", "Together these used 42 vCPU-minutes."]}}